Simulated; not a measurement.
{"formula": "KHPO3F", "space_group": "P2_1", "property": "electric field gradients and quadrupole couplings", "method": {"name": "r²SCAN", "program": "dft", "known_error": "In our tests on 74 crystals, 83 quadrupole couplings of various elements lay typically 10% from the measured ones, and within 25% four times in five, though small ones can be far off."}, "notes": ["The gradients are for atoms at rest. Vzz is the tensor's principal value of largest size. A coupling is the size of eQVzz/h, for the isotope's tabulated quadrupole moment Q (Stone, IAEA, INDC(NDS)-0833, 2021). A site's number counts its element's sites in the structure's order.", "Our tests had no ²H. Where water or a CH₃, NH₃ or NH₄ group turns, a measured coupling is an average, and can be far smaller.", "The remaining notes are on the crystal's structure and ground state.", "The gap in r²SCAN is typically 20 to 30% too narrow, by our tests."], "caution": "Some of these results are doubtful; see the notes after them.", "values": {"sites": {"K1": {"Vzz_1e21_V_per_m2": 1.52, "asymmetry": 0.73, "Vzz_axis": "at 15° to its shortest bond (to F)", "isotope": "39K", "quadrupole_coupling_size_MHz": 2.22, "highest_NQR_line_MHz": 1.21}, "K2": {"Vzz_1e21_V_per_m2": -1.69, "asymmetry": 0.59, "Vzz_axis": "at 34° to its shortest bond (to O)", "isotope": "39K", "quadrupole_coupling_size_MHz": 2.47, "highest_NQR_line_MHz": 1.3}, "K3": {"Vzz_1e21_V_per_m2": -1.79, "asymmetry": 0.69, "Vzz_axis": "at 25° to its shortest bond (to O)", "isotope": "39K", "quadrupole_coupling_size_MHz": 2.61, "highest_NQR_line_MHz": 1.41}, "K4": {"Vzz_1e21_V_per_m2": -1.47, "asymmetry": 0.58, "Vzz_axis": "at 34° to its shortest bond (to O)", "isotope": "39K", "quadrupole_coupling_size_MHz": 2.15, "highest_NQR_line_MHz": 1.13}, "H1": {"Vzz_1e21_V_per_m2": 2.03, "asymmetry": 0.13, "isotope": "2H", "quadrupole_coupling_size_MHz": 0.14, "highest_NQR_line_MHz": 0.11}, "H2": {"Vzz_1e21_V_per_m2": 1.91, "asymmetry": 0.08, "isotope": "2H", "quadrupole_coupling_size_MHz": 0.132, "highest_NQR_line_MHz": 0.102}, "H3": {"Vzz_1e21_V_per_m2": 1.86, "asymmetry": 0.19, "isotope": "2H", "quadrupole_coupling_size_MHz": 0.129, "highest_NQR_line_MHz": 0.103}, "H4": {"Vzz_1e21_V_per_m2": 2.33, "asymmetry": 0.1, "isotope": "2H", "quadrupole_coupling_size_MHz": 0.161, "highest_NQR_line_MHz": 0.125}, "P1": {"Vzz_1e21_V_per_m2": 7.56, "asymmetry": 0.87}, "P2": {"Vzz_1e21_V_per_m2": 7.59, "asymmetry": 0.64}, "P3": {"Vzz_1e21_V_per_m2": 8.61, "asymmetry": 0.8}, "P4": {"Vzz_1e21_V_per_m2": 7.74, "asymmetry": 0.96}, "O1": {"Vzz_1e21_V_per_m2": 8.43, "asymmetry": 0.09, "isotope": "17O", "quadrupole_coupling_size_MHz": 5.22, "highest_NQR_line_MHz": 1.56}, "O2": {"Vzz_1e21_V_per_m2": 11.6, "asymmetry": 0.61, "isotope": "17O", "quadrupole_coupling_size_MHz": 7.2, "highest_NQR_line_MHz": 2.03}, "O3": {"Vzz_1e21_V_per_m2": 11.0, "asymmetry": 0.78, "isotope": "17O", "quadrupole_coupling_size_MHz": 6.8, "highest_NQR_line_MHz": 1.87}, "O4": {"Vzz_1e21_V_per_m2": 8.31, "asymmetry": 0.38, "isotope": "17O", "quadrupole_coupling_size_MHz": 5.14, "highest_NQR_line_MHz": 1.5}, "O5": {"Vzz_1e21_V_per_m2": 8.25, "asymmetry": 0.13, "isotope": "17O", "quadrupole_coupling_size_MHz": 5.11, "highest_NQR_line_MHz": 1.53}, "O6": {"Vzz_1e21_V_per_m2": 10.9, "asymmetry": 0.74, "isotope": "17O", "quadrupole_coupling_size_MHz": 6.77, "highest_NQR_line_MHz": 1.87}, "O7": {"Vzz_1e21_V_per_m2": 7.56, "asymmetry": 0.08, "isotope": "17O", "quadrupole_coupling_size_MHz": 4.68, "highest_NQR_line_MHz": 1.4}, "O8": {"Vzz_1e21_V_per_m2": 7.6, "asymmetry": 0.29, "isotope": "17O", "quadrupole_coupling_size_MHz": 4.71, "highest_NQR_line_MHz": 1.39}, "O9": {"Vzz_1e21_V_per_m2": 8.32, "asymmetry": 0.15, "isotope": "17O", "quadrupole_coupling_size_MHz": 5.15, "highest_NQR_line_MHz": 1.54}, "O10": {"Vzz_1e21_V_per_m2": 7.52, "asymmetry": 0.13, "isotope": "17O", "quadrupole_coupling_size_MHz": 4.65, "highest_NQR_line_MHz": 1.39}, "O11": {"Vzz_1e21_V_per_m2": 7.55, "asymmetry": 0.13, "isotope": "17O", "quadrupole_coupling_size_MHz": 4.67, "highest_NQR_line_MHz": 1.4}, "O12": {"Vzz_1e21_V_per_m2": 11.1, "asymmetry": 0.7, "isotope": "17O", "quadrupole_coupling_size_MHz": 6.9, "highest_NQR_line_MHz": 1.92}, "F1": {"Vzz_1e21_V_per_m2": 16.7, "asymmetry": 0.04}, "F2": {"Vzz_1e21_V_per_m2": 16.6, "asymmetry": 0.04}, "F3": {"Vzz_1e21_V_per_m2": 16.0, "asymmetry": 0.09}, "F4": {"Vzz_1e21_V_per_m2": 16.5, "asymmetry": 0.09}}}, "structure": {"cell": {"a": 7.207, "b": 14.023, "c": 7.669, "beta": 90.55}, "sites": [["K", "2a", 0.0029, 0, 0.194], ["K", "2a", 0.3074, 0.4946, 0.2791], ["K", "2a", 0.3052, 0.7368, 0.5946], ["K", "2a", 0.3778, 0.2661, 0.9251], ["H", "2a", 0.0418, 0.3176, 0.6198], ["H", "2a", 0.0715, 0.0972, 0.5206], ["H", "2a", 0.1812, 0.8493, 0.9214], ["H", "2a", 0.3606, 0.9458, 0.4127], ["P", "2a", 0.1469, 0.7372, 0.1206], ["P", "2a", 0.1942, 0.9925, 0.7173], ["P", "2a", 0.1977, 0.2559, 0.4048], ["P", "2a", 0.4547, 0.5093, 0.7811], ["O", "2a", 0.0048, 0.2993, 0.8084], ["O", "2a", 0.0412, 0.0456, 0.6117], ["O", "2a", 0.0798, 0.3355, 0.4957], ["O", "2a", 0.0852, 0.1666, 0.3788], ["O", "2a", 0.1047, 0.9426, 0.8669], ["O", "2a", 0.2381, 0.7845, 0.9569], ["O", "2a", 0.2897, 0.6967, 0.2399], ["O", "2a", 0.3057, 0.2959, 0.2594], ["O", "2a", 0.3268, 0.9359, 0.6093], ["O", "2a", 0.3395, 0.546, 0.6331], ["O", "2a", 0.3608, 0.4631, 0.9311], ["O", "2a", 0.3784, 0.9454, 0.2818], ["F", "2a", 0.0419, 0.6495, 0.0326], ["F", "2a", 0.3144, 0.0768, 0.7965], ["F", "2a", 0.343, 0.2297, 0.5565], ["F", "2a", 0.4362, 0.0992, 0.1426]], "relaxed_in": "r²SCAN", "starting_structure": "a measured one from the Crystallography Open Database"}, "ground_state": {"method": "r²SCAN", "program": "dft", "energy_above_hull_meV_per_atom": 0, "magnetic_order": "none"}, "notes_on_the_results": {"notes": ["Where the asymmetry is near 1, Vzz's sign and axis say little."]}, "run_times": {"this_property": ["r²SCAN single point with electric field gradients (56 atoms, 48 k-points): 35 s on 16 vCPUs (AMD EPYC)."]}}